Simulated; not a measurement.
{"formula": "SrSe3", "space_group": "P2_1", "property": "spin–orbit splittings at the band edges", "method": {"name": "r²SCAN with spin–orbit coupling", "program": "dft", "known_error": "In our tests on 11 semiconductors with no atom heavier than tellurium, r²SCAN's split-off energies were typically 5% under the measured ones (in Carrier and Wei, arXiv:cond-mat/0403409), while its gaps are usually too narrow, and its spin splittings have had only one test against measurement (Sakano et al., arXiv:1205.3005)."}, "notes": ["The bands, and so the gap, were made self-consistent with spin–orbit coupling, with no atom moved.", "Coordinates of k are in the reciprocal axes of the conventional cell.", "The remaining notes are on the crystal's structure and ground state.", "The gap in r²SCAN+rVV10 is typically 20 to 30% too narrow, by our tests."], "values": {"r²SCAN_gap_without_the_coupling_eV": 1.2, "r²SCAN_gap_with_the_coupling_eV": 1.13, "valence_top_at": "near k = (0.46, 0.38, 0.12)", "conduction_bottom_at": "near k = (0.12, 0, 0.25)", "valence_spin_splitting_meV": 23, "conduction_spin_splitting_meV": 76}, "structure": {"cell": {"a": 5.739, "b": 5.745, "c": 7.279, "beta": 108.02}, "sites": [["Sr", "2a", 0.1733, 0, 0.35], ["Se", "2a", 0.2617, 0.4942, 0.4906], ["Se", "2a", 0.2699, 0.3081, 0.0061], ["Se", "2a", 0.4873, 0.1462, 0.7989]], "relaxed_in": "r²SCAN+rVV10", "starting_structure": "a calculated one from the Alexandria database"}, "ground_state": {"method": "r²SCAN+rVV10", "program": "dft", "energy_above_hull_meV_per_atom": 91, "magnetic_order": "none"}, "notes_on_the_results": {"notes": ["Without the coupling, neither edge is a threefold level that lies clear of the other bands, so no split-off energy is given.", "Spins at the valence edge: the band's two branches lie 23 meV apart. The edge lies 0.175 Å⁻¹ from the zone-boundary point k = (0.5, 0.5, 0), where time reversal makes them meet, and 27 meV higher than the band there. That is more than the splitting, so the edge has been moved by something else, and no linear coefficient describes it. Close to that point the band's branches part by 2αk, with α of 0.39 eV Å along [0 1 0] and next to nothing across it, which doesn't count as the edge's.", "Spins at the conduction edge: the band's two branches lie 76 meV apart, with their spins along [2 0 1]. The edge is a valley away from the k-points at which time reversal makes them meet, so it has no linear coefficient. Of such points the band comes nearest to the edge at the zone-boundary point k = (0, 0, 0.5), 295 meV higher, near which its branches part by 2αk, with α of 0.30 eV Å roughly along [0 0 1], 0.20 along [0 1 0], and 0.12 at right angles to both.", "The remaining notes are on the crystal's structure and ground state.", "Another structure of this formula, one built by analogy with a form of BaSe₃, in space group P-42_1m, lies 59 meV per atom below the crystal."]}, "run_times": {"this_property": ["r²SCAN single point, 2 runs (8 atoms): 6 s (40 k-points) and 27 s (160 k-points) on 4 vCPUs.", "r²SCAN single point with band energies, 4 runs (8 atoms, 40 k-points): from 7 s (bands at 10 k-points) to 20 s (bands at 115 k-points) on 4 vCPUs (AMD EPYC), summing to 44 s.", "r²SCAN+SOC single point with band energies (8 atoms, 40 k-points, with a search for the band edges over many further k-points): 49 s on 16 vCPUs (Intel Xeon).", "Together these used 18 vCPU-minutes."]}}